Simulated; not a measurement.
{"formula": "KTbS2", "space_group": "R-3m", "property": "electric field gradients and quadrupole couplings", "method": {"name": "r²SCAN+rVV10", "program": "our DFT code", "known_error": "In our tests on 74 crystals, 83 quadrupole couplings of various elements lay typically 10% from the measured ones, and within 25% four times in five, though small ones can be far off."}, "notes": ["The gradients are for atoms at rest. Vzz is the tensor's principal value of largest size. A coupling is the size of eQVzz/h, for the isotope's tabulated quadrupole moment Q (Stone, IAEA, INDC(NDS)-0833, 2021).", "Any hyperfine field from the 4f moments of Tb is left out.", "The remaining notes are on the crystal's structure and ground state.", "Tb is calculated as trivalent, with its 4f electrons held in the core, so their moment and levels are left out. Its PAW file is pslibrary's, regenerated with an added f projector that was set by agreement with VASP.", "The gap in r²SCAN+rVV10 is usually too narrow, but the 4f levels that are left out, above all Pr's and Tb's, can really lie inside a wide gap, and make the real one narrower still."], "values": {"sites": {"K": {"Vzz_1e21_V_per_m2": -1.79, "asymmetry": 0.0, "Vzz_axis": "along c", "isotope": "39K", "quadrupole_coupling_size_MHz": 2.62, "highest_NQR_line_MHz": 1.31}, "Tb": {"Vzz_1e21_V_per_m2": null}, "S": {"Vzz_1e21_V_per_m2": -0.023, "asymmetry": 0.0, "isotope": "33S", "quadrupole_coupling_size_MHz": 0.039, "highest_NQR_line_MHz": 0.019}}}, "structure": {"cell": {"a": 4.037, "c": 21.801}, "sites": [["K", "3a", 0, 0, 0], ["Tb", "3b", 0, 0, 0.5], ["S", "6c", 0, 0, 0.2351]], "relaxed_in": "r²SCAN+rVV10", "starting_structure": "a measured one from the Crystallography Open Database"}, "ground_state": {"method": "r²SCAN+rVV10", "program": "our DFT code", "energy_above_hull_meV_per_atom": 0, "magnetic_order_without_4f_moments": "none"}, "notes_on_the_results": {"notes": ["In 10²¹ V/m², Vzz comes out as +3.92 (asymmetry 0.00) at Tb. That isn't given as a value, since the 4f electrons are frozen as a round shell, which leaves out their own gradient."]}, "run_times": {"this_property": ["Our DFT code, r²SCAN+rVV10 single point with electric field gradients (4 atoms, 400 k-points): 7 s on 4 vCPUs (AMD EPYC)."]}}